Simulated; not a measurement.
{"formula": "AgBr", "space_group": "Fm-3m", "property": "sound speeds, the Debye temperature, and rough estimates of the thermal conductivity", "method": {"name": "Christoffel's equation for sound, starting from the crystal as relaxed in RPBE", "program": "dft", "run_in": "RPBE", "by_quantity": ["Debye temperature, longitudinal speed of sound, transverse speed of sound: RPBE, from the elastic constants"], "in_general": "The elastic constants, from strained cells in the ground state's own method, give the speeds and the Debye temperature. Cahill's model gives the conductivity of a glass, and Slack's formula a rough one for the crystal, with no scattering calculated and the anharmonicity guessed from Poisson's ratio. In our test on 51 measured crystals, with r²SCAN's elastic constants, Slack's was typically off by a factor of 2.6, either way. The ground state's own program gives the stresses. Our own scripts fit the elastic constants to them, and apply the published formulas."}, "structure": {"cell": {"a": 5.995}, "sites": [["Ag", "4a", 0, 0, 0], ["Br", "4b", 0.5, 0.5, 0.5]], "relaxed_in": "RPBE", "starting_structure": "a measured one from the Crystallography Open Database"}, "values": {"longitudinal_sound_speed_of_a_polycrystal_in_km/s": 2.47, "shear_sound_speed_of_a_polycrystal_in_km/s": 1.0, "Debye_mean_of_the_sound_speeds_in_km/s": 1.12, "highest_sound_speed_in_any_direction_in_km/s": 2.55, "lowest_sound_speed_in_any_direction_in_km/s": 0.81, "acoustic_impedance_of_a_polycrystal_in_MRayl": 14.3, "Debye_temperature_from_the_elastic_constants_in_K": 112, "least_lattice_thermal_conductivity_at_300_K_by_Cahill's_model_in_W/(m_K)": 0.27, "lattice_thermal_conductivity_at_300_K_by_Slack's_formula_in_W/(m_K)": 0.3}, "notes_on_the_results": {"notes": ["Sound, from the elastic constants by the DFT code's RPBE: in a polycrystal 2.47 km/s lengthwise and 1.00 in shear, from a bulk modulus of 27.6 GPa, a shear modulus of 5.8 GPa and a density of 5.79 g/cm³. Its acoustic impedance is 14.3 MRayl.", "The three waves' speeds in km/s are 2.38, 1.15 and 1.15 along a. Over all directions they range from 0.81 to 2.55.", "Debye temperature: 112 K, from a mean speed of 1.12 km/s, which is over the single crystal's directions and weights the slowest waves most.", "Cahill's model gives 0.27 W/(m K) at 300 K for the conductivity that its lattice would have as a glass, which is roughly the least that it could have.", "Slack's formula gives 0.34 W/(m K) at 300 K, for 2 atoms in the primitive cell and a Grüneisen parameter of 2.65, which is only guessed from Poisson's ratio, 0.40. No scattering of phonons was calculated."]}, "run_times": {"this_calculation": ["RPBE relaxation in a fixed cell for the elastic constants, 2 runs (2 atoms, 1,024 k-points, 1 step): 3 s each on 4 vCPUs (Intel Xeon)."]}}